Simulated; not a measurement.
{"formula": "Ho2Si4CN6", "space_group": "P2_1/c", "property": "point defect", "of": {"defect": "V on Ho's site", "site": ["Ho", "4e", 0.1552, 0.0877, 0.4175]}, "method": {"name": "r²SCAN supercell at one k-point, searched from several starting structures in PBEsol, relaxed in VASP, given its energies by single points in our DFT code, corrected for its size, and set against HSE06's band edges", "program": "VASP 6.6.1 for the supercells' structures, with our DFT code for their energies, our DFT code for the band edges and the permittivity, and pydefect 0.10.1 for the correction", "known_error": "Twenty-nine levels of Ti to Cu, nearly all in tetrahedral semiconductors, were 0.2 eV from measured ones on average, but both in gaps of over 3.5 eV were 0.8 too high; formation energies were 0.5 eV off for Schottky and Frenkel pairs, nearly all in halides, and a like calculation of neutral oxygen vacancies was 0.8 eV off. All those tests but the oxygen vacancies' had VASP's energies for the supercells, and not our DFT code's. The cells weren't relaxed again in our DFT code, which would usually change the energies only slightly. A capture's relaxation and emission peak are more sensitive to that."}, "notes": ["Charges from +2 to −2 were calculated, in a supercell of 104 atoms whose images lie 11.5 Å apart. There, at one mean-value k-point, away from Γ, VASP relaxed 28 defect structures with PBEsol, and then, with r²SCAN, the best at each charge that the defect held. A relaxation stops, often at its first step in the second functional, once it is predicted to gain under 4 meV more in the first or 8 meV in the second, and that gain is counted. One that runs out of steps may have up to 50 meV left. The size correction (after Kumagai and Oba) uses a static permittivity of 14.0 to 18.9 by axis.", "Aligned by the mean electrostatic potential, HSE06's valence-band top lies 0.59 eV below r²SCAN's, and its conduction-band bottom 0.17 eV above r²SCAN's, whose gap is 3.67 eV with the supercell's settings. The 4f electrons of Ho are held in the core, so any band edge, level or trapping that they would bring is left out. Unless it is said below, a deep level stays put while those edges move, so its depth changes by that edge's shift.", "N₂ is taken as no richer than at 1000 K and 1 bar, and all else is at 0 K.", "The remaining notes are on the crystal's structure and ground state.", "Ho is calculated as trivalent, with its 4f electrons held in the core, so their moment and levels are left out. Its PAW file is pslibrary's, regenerated with an added f projector that was set by agreement with VASP.", "The gap in r²SCAN is usually too narrow, but the 4f levels that are left out, above all Pr's and Tb's, can really lie inside a wide gap, and make the real one narrower still."], "caution": "Some of these results are doubtful; see the notes after them.", "structure": {"cell": {"a": 5.901, "b": 9.9, "c": 11.839, "beta": 119.6}, "sites": [["Ho", "4e", 0.1552, 0.0877, 0.4175], ["Ho", "4e", 0.1707, 0.0669, 0.9057], ["Si", "4e", 0.1786, 0.2269, 0.6589], ["Si", "4e", 0.2974, 0.7046, 0.8234], ["Si", "4e", 0.3354, 0.7124, 0.5792], ["Si", "4e", 0.4957, 0.521, 0.2502], ["C", "4e", 0.475, 0.7089, 0.247], ["N", "4e", 0.0056, 0.2099, 0.0014], ["N", "4e", 0.021, 0.2388, 0.2466], ["N", "4e", 0.2023, 0.0532, 0.6362], ["N", "4e", 0.2561, 0.5348, 0.7769], ["N", "4e", 0.4409, 0.5445, 0.6009], ["N", "4e", 0.4598, 0.7126, 0.9902]], "relaxed_in": "r²SCAN", "starting_structure": "a calculated one from the Materials Project"}, "values": {"host_band_gap_eV": 4.42, "stable_charges": [2, 1, 0, -1], "transition_levels": [{"charges": "+2/+1", "above_valence_band_eV": 0.73, "below_conduction_band_eV": 3.69}, {"charges": "+1/0", "above_valence_band_eV": 1.3, "below_conduction_band_eV": 3.13}, {"charges": "0/-1", "above_valence_band_eV": 2.38, "below_conduction_band_eV": 2.05}], "formation_energy_with_fermi_level_at_valence_band_top_eV": {"+2": 0.07, "+1": 0.8, "0": 2.1, "-1": 4.47}, "formation_energy_with_fermi_level_in_mid_gap_eV": 2.1, "growth_for_these_energies": {"favours_the_defect": "most", "chemical_potentials_from_elements_at_0_K_eV": {"V": -0.83, "Ho": -2.44}, "in_equilibrium_with": ["solid Ho₃Si₆N₁₁ (structure by analogy)", "solid V₆C₅ from the Materials Project", "solid Si₃N₄ from the Materials Project", "solid V₁₀Si₆C (structure by analogy)"]}, "unpaired_electrons_outside_4f_shells": {"+2": 0, "+1": 1, "0": 2, "-1": 3}, "capture_of_a_carrier": {"charge_before": -1, "captures": "hole", "zero_phonon_line_eV": 2.38, "relaxation_energy_eV": 0.72, "mean_phonon_energy_meV": 68, "huang_rhys_factor": 10.5, "classical_barrier_to_nonradiative_capture_eV": 0.96, "emission_peak_if_radiative_eV": 1.66, "emission_width_at_300_K_eV": 0.56}}, "ground_state": {"method": "r²SCAN", "program": "our DFT code", "energy_above_hull_meV_per_atom": 0, "magnetic_order_without_4f_moments": "none"}, "notes_on_the_results": {"notes": ["The formation energies and levels are from single points in our DFT code with r²SCAN, at the same k-point, on the structures that VASP relaxed: the perfect cell's and the defect's at charges of +2, +1, 0, −1 and −2. The elements' energies are our DFT code's too, as the chemical potentials are. The structures, the spins, the orbitals that decide which states count and the relaxation that follows a capture are VASP's. So are r²SCAN's own gap and band edges above. Our DFT code holds the 4f electrons of Ho in the core too, with an f projector that was set by agreement with VASP.", "At a charge of +2, it has 5 N at 1.84 to 2.67 Å, where Ho had 6 N at 2.32 to 2.58 Å (of which 1 N is now 3.38 Å away), and lies 0.6 Å off the site. At a charge of +1, with one unpaired electron and 84% of the atoms' spin on one V, it has 5 N at 1.93 to 2.41 Å, where Ho had 6 N at 2.32 to 2.58 Å (of which 1 N is now 3.23 Å away), and lies 0.4 Å off the site. At a charge of 0, with two unpaired electrons and 93% of the atoms' spin on one V, it has 6 N at 2.09 to 2.50 Å, where Ho had 6 N at 2.32 to 2.58 Å. At a charge of −1, with three unpaired electrons and 95% of the atoms' spin on one V, it has 6 N at 2.24 to 2.52 Å, where Ho had 6 N at 2.32 to 2.58 Å.", "At a charge of −1 the defect can capture a hole from the valence-band top, which frees 2.38 eV. The atoms then move, by 2.4 amu^½ Å in mass-weighted distance, and give 0.72 eV to phonons, so the emission peaks at 1.66 eV. Of that relaxation, 0.25 eV is the correction for the cell's size, mostly for the ions' polarisation beyond it. The motion and its forces are only those within the cell. By the forces that set off that motion, the phonons' mean energy is 68 meV, and so the Huang–Rhys factor is 10. That makes the band 0.52 eV wide at half its height in the cold, and 0.56 eV at 300 K. The two states' parabolas cross 0.96 eV up, which is the classical barrier to capture without light. Any error in HSE06's gap passes into these energies. Stiff modes rule the phonons' mean energy, so the Huang–Rhys factor is a lower bound. This isn't the light of a transition within V's own d or f shells, which wasn't calculated. In our tests in GaN, this method's emission peaks were 0.15 to 0.9 eV too low.", "It didn't settle on every site, so a lower one may have been missed. Where V has a partly filled d or f shell, its levels are less sure, since r²SCAN misplaces such a shell.", "With the Fermi level at the valence-band top, the formation energy is 10.86 eV at a charge of −2. By these runs that charge is never stable, and in a larger cell the defect may not keep it.", "Only the nearest neighbours are listed, so longer bonds may be left out. HSE06 often makes so wide a gap too narrow, by a few tenths of an eV or, in the widest, by over 2 eV, so levels may lie further from one edge or both than is given, and one just inside the true gap may be missed. The edges' error also passes into the formation energies of charged states, and of those with a shallow or localised carrier."]}, "run_times": {"this_property": ["Our DFT code, r²SCAN single point (52 atoms, 16 k-points): 12 s on 16 vCPUs (Intel Xeon).", "Our DFT code, HSE06 single point with band energies (52 atoms, 8 k-points, bands at 2 k-points): 5.1 min on 16 vCPUs (Intel Xeon).", "Our DFT code, r²SCAN single point with band energies (52 atoms, 45 k-points, bands at 4 k-points): 22 s on 16 vCPUs (Intel Xeon).", "Our DFT code, r²SCAN DFPT Γ-point phonons, permittivity and Born charges with their ground state (52 atoms, 16 k-points, 72-point k-mesh for the field's response in a reduced basis): 91 min on 16 vCPUs (Intel Xeon).", "pydefect, finite-size charge corrections, 26 runs: 1 to 4 s each on 4 vCPUs, summing to 56 s.", "Our DFT code, r²SCAN single point, 6 runs (104 atoms, 1 k-point): from 20 s to 2.0 min (spin-polarised) on 16 vCPUs (Intel Xeon), summing to 4.6 min.", "Its runs, timed or not, include those on the perfect crystal, and any on an element, but not those behind its hull of competing phases."]}}